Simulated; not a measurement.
{"formula": "ScHfNiRh", "space_group": "F-43m", "property": "optical response and colour of a metal", "method": {"name": "r²SCAN", "program": "dft", "known_error": "In our tests on 21 metals, its reflectance near 633 nm missed the measured one by 4 percentage points in the median, but by 19 to 28 in copper, TiN and AuAl₂, and in an earlier test by 38 in VN."}, "notes": ["The spectrum is that of independent particles, without local fields or spin–orbit coupling. The free electrons' damping isn't calculated, but taken as 0.1 eV. The transitions between bands are smeared by 0.1 eV, and their lifetimes, which would smooth peaks and dips, are left out.", "A reflectance is a flat surface's at normal incidence, and the colour is that of its mirror reflection in daylight. They and ε are means over polarisations. The film is free-standing and has that mean ε, and the sunlight is AM1.5G. The sphere is far smaller than the wavelength, and a value for a range is a mean over photon energy. The dip is the lowest clear local minimum from 390 to 750 nm, and its place is only rough.", "The lowest plasmon is taken as the first energy at which ε₁ rises through zero with an ε₂ under 2, or under 5 if that zero is sharp. The strongest peak of energy loss can lie far higher. Over 8 eV ε₁ often grazes zero, so the plasmon can be many eV wide, and another zero could have counted. Its energy hasn't been tested against measurement."], "structure": {"cell": {"a": 6.402}, "sites": [["Sc", "4a", 0, 0, 0], ["Hf", "4b", 0.5, 0.5, 0.5], ["Ni", "4c", 0.25, 0.25, 0.25], ["Rh", "4d", 0.75, 0.75, 0.75]], "relaxed_in": "r²SCAN", "starting_structure": "a calculated one from the Alexandria database"}, "values": {"unscreened_plasma_energy_of_free_electrons_eV": 5.76, "lowest_plasmon_eV": 12.28, "interband_onset_eV": null, "reflectance_percent": {"450 nm": 33, "550 nm": 36, "633 nm": 45, "650 nm": 46}, "permittivity_at_633_nm": {"ε1": -1.2, "ε2": 10}, "dip_in_reflectance": {"wavelength_nm": 460, "reflectance_percent": 32}, "interband_ε2": {"0.5 eV": 58, "0.75 eV": 21, "1 eV": 11, "1.25 eV": 8.5, "1.5 eV": 8.0, "2 eV": 9.1, "3 eV": 9.4, "5 eV": 9.2}, "plasmonic_quality_−ε1/ε2_at_633_nm": 0.12, "colour_CIELAB": {"L*": 67, "a*": 5, "b*": 5, "C*": 8}, "sunlight_absorbed_by_an_opaque_piece_percent": 43, "daylight_through_a_10_nm_film_percent": 45, "absorption_of_a_small_sphere_in_water_um2_per_um3": {"400 to 700 nm": 18, "700 to 1350 nm": 9.4}, "mean_interband_ε2_from_800_to_2500_nm": 17}, "ground_state": {"method": "r²SCAN", "program": "dft", "energy_above_hull_meV_per_atom": 97, "magnetic_order": "none"}, "notes_on_the_results": {"notes": ["The mean ε₁ first rises through zero at 2.08 eV, but with an ε₂ of 8.8 that is too damped to count as a plasmon. The lowest zero that is sharp, or has little loss, is the plasmon at 12.28 eV.", "Up to 8 eV, the mean ε₂ of the transitions between bands has local peaks of 10 at 1.8 eV, 18 at 3.8 eV and 13 at 5.8 eV. It is already over 1 at 0.3 eV, the lowest energy that is looked at, so no onset is given. A clear window, in which it stays under 1 just above the plasmon, is looked for only where the plasmon lies under 5 eV.", "Between 0.5 and 5 eV, a small sphere of it in water absorbs with its most prominent peak at 2.08 eV, where its cross-section for each volume is 22 μm² per μm³ and ε is 0.05 + 8.8i. By 5 eV that cross-section has risen further, to 56. The sphere's plasmon needs ε₁ near −3.5 and a small ε₂."]}, "run_times": {"this_property": ["r²SCAN single point with independent-particle optics (4 atoms, 1,024 k-points, 78 bands, k·p interpolation between the k-points): 34 s on 4 vCPUs (Intel Xeon)."]}}